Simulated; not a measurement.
{"formula": "BiGeF5", "space_group": "P1", "property": "piezoelectric response", "method": {"name": "r²SCAN, from the Berry phases and stresses of strained cells, the Born charges and the vibrations at Γ, at 0 K", "program": "dft", "known_error": "In our tests of r²SCAN on three crystals like wurtzite, d₃₃ was 2 to 20% from the measured one, and a soft crystal's coefficients, or those whose electrons' and atoms' parts largely cancel, can be much further off."}, "notes": ["The coefficients are the independent ones of one domain, in Voigt's notation, with x along a and y in the plane of a and b. e is for a held strain, and d for a free crystal. Both change sign in the inverted crystal.", "The values leave out spin–orbit coupling.", "The remaining notes are on the crystal's structure and ground state.", "Without spin–orbit coupling, the gap in r²SCAN of a compound of Pb, Bi or Po can be far wider than the real one, as it is in PbTe and Bi₂Te₃.", "With spin–orbit coupling a gap in r²SCAN is usually too narrow, so it needn't be nearer the real one than the gap without."], "caution": "Some of these results are doubtful; see the notes after them.", "structure": {"cell": {"a": 4.938, "b": 6.8, "c": 7.163, "alpha": 97.31, "beta": 107.9, "gamma": 93.8}, "sites": [["Bi", "1a", 0, 0, 0], ["Bi", "1a", 0.4874, 0.4942, 0.0231], ["Ge", "1a", 0.1819, 0.736, 0.4634], ["Ge", "1a", 0.7424, 0.2378, 0.561], ["F", "1a", 0.0941, 0.2777, 0.7887], ["F", "1a", 0.1046, 0.9684, 0.3376], ["F", "1a", 0.0682, 0.8384, 0.6738], ["F", "1a", 0.1177, 0.6597, 0.0518], ["F", "1a", 0.3078, 0.3032, 0.1862], ["F", "1a", 0.5937, 0.4268, 0.6988], ["F", "1a", 0.6308, 0.0429, 0.6954], ["F", "1a", 0.6102, 0.8367, 0.9966], ["F", "1a", 0.7506, 0.2293, 0.0717], ["F", "1a", 0.7841, 0.6256, 0.3326]], "relaxed_in": "r²SCAN", "starting_structure": "a calculated one from the Alexandria database"}, "values": {"largest_longitudinal_e_C_per_m2": 1.56, "largest_longitudinal_d_pC_per_N": null, "largest_shear_d_pC_per_N": null, "size_of_hydrostatic_d_pC_per_N": null, "largest_longitudinal_g_mV_m_per_N": 511, "largest_thickness_coupling_k2_percent": 44.8, "largest_shear_thickness_coupling_k2_percent": 26.6, "largest_clamped_film_e31f_C_per_m2": 1.06, "largest_harvesting_figure_GPa": null, "e_C_per_m2": {"e11": -0.94, "e12": -0.87, "e13": -0.3, "e14": -0.09, "e15": 0.1, "e16": -0.01, "e21": 0.2, "e22": 0.09, "e23": 0.07, "e24": 0.07, "e25": -0.23, "e26": -0.97, "e31": 0.04, "e32": 0.43, "e33": 0.8, "e34": -0.09, "e35": -0.38, "e36": -0.21}, "d_pC_per_N": null}, "ground_state": {"method": "r²SCAN", "program": "dft", "energy_above_hull_meV_per_atom": 47, "magnetic_order": "none"}, "notes_on_the_results": {"notes": ["Elastic constants, with the atoms free and no field: C₁₁ = 14.4, C₁₂ = 10.2, C₁₃ = 8.4, C₂₂ = 32.9, C₂₃ = 11.4, C₃₃ = 38.6, C₄₄ = 14.7, C₅₅ = 12.0 and C₆₆ = 30.5 GPa, among others.", "The longitudinal e is largest in size along (x, y, z) = (−0.67, 0.68, 0.31), at +1.56 C/m². Of that, −0.35 comes from the electrons with the atoms held, and +1.91 from the atoms' shifts.", "A plate's most nearly longitudinal thickness vibration has a coupling k² of up to 44.8%, with the plate's normal along (x, y, z) = (−0.97, −0.12, 0.22). Along it, the static permittivity with the cell held is 10.9, and the stiffness against stretching is 12 GPa. A shear thickness vibration's k² is up to 26.6%, with the normal along (x, y, z) = (0.85, 0.00, 0.53). Its motion is along (x, y, z) = (0.76, 0.05, −0.65), with an e of 0.55 C/m² in size and a stiffness at zero field of 7.0 GPa. The static permittivity along that normal is 13.2.", "In a film that its substrate holds in the plane, the transverse coefficient e₃₁,f, which is the charge on its faces for a stretch in the plane, is up to 1.06 C/m² in size, with the film's normal along (x, y, z) = (−0.79, 0.44, 0.42). With that normal, e₃₁,f is +1.06 C/m² for a stretch along (x, y, z) = (0.38, 0.90, −0.22), against +0.25 for one across that. Of the +1.06, −0.21 comes from the electrons with the atoms held, and +1.27 from the atoms' shifts. Its square over the permittivity is too unsure to count as a result, since a small error in the forces would change that by more than a quarter.", "The strain coefficients d are too unsure to count one by one, since together they would change by more than a quarter with C₁₁, C₂₂, … C₆₆ each 1 GPa stiffer and the vibrations stiffer by their likely error. Most of that change comes from the vibrations, the lowest of which is at 40 cm⁻¹. So stiffened, the largest longitudinal d would be 67.3 pC/N and the largest shear coefficient would be 91.1 pC/N. A plate's largest voltage coefficient g is less sensitive, and is 511 mV m/N in size, with the field along (x, y, z) = (0.99, 0.16, −0.06). The hydrostatic coefficient is too unsure to count as a result, since a small error in the forces would change it by more than a quarter.", "Those oversensitive figures came out as follows: e₃₁,f²/ε 6.6 GPa, the largest longitudinal d 96.2 pC/N, the largest shear coefficient 134.6 pC/N and the hydrostatic coefficient 86.8 pC/N.", "The remaining notes are on the crystal's structure and ground state.", "The crystal's relaxation moved far from the starting structure."]}, "run_times": {"this_property": ["r²SCAN DFPT Γ-point phonons, permittivity and Born charges with their ground state (14 atoms, 45 k-points, further k-points of its own for the field's response): 42 s on 16 vCPUs (AMD EPYC).", "r²SCAN single point with Berry-phase polarisation, 13 runs (14 atoms, 80 k-points): 30 to 33 s each on 4 vCPUs, summing to 6.8 min.", "Together these used 38 vCPU-minutes."]}}